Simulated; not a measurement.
{"formula": "Sr3W2O9", "space_group": "R-3c", "property": "Raman spectrum", "method": {"name": "harmonic modes at Γ, from force constants, Born charges and Raman tensors by perturbation theory in r²SCAN, with Placzek's formula for a powder's areas at 532 nm and 300 K, off resonance", "program": "The DFT code, with our own scripts for the modes, their symmetries and their areas", "known_error": "In our tests on 40 insulators, half of 110 measured Raman lines were met within 1.4%, and nine in ten within 7%; none of those crystals had an imaginary mode at Γ."}, "notes": ["Strongest means of largest area. Widths aren't calculated, and a narrow line may stand taller.", "Only a few kinds of bond are examined in naming a mode's motion, so it may also stretch others.", "The values leave out spin–orbit coupling.", "The remaining notes are on the crystal's structure and ground state.", "In a wide-gap oxide of Ti, V, Nb, Ta, Mo or W, the gap in r²SCAN is typically 0 to 15% below the measured edge of absorption, by our tests."], "caution": "Some of these results are doubtful; see the notes after them.", "structure": {"cell": {"a": 9.769, "c": 13.559}, "sites": [["Sr", "18e", 0.3253, 0, 0.25], ["W", "12c", 0, 0, 0.1424], ["O", "18e", 0.8493, 0, 0.25], ["O", "36f", 0.005, 0.1706, 0.4132]], "relaxed_in": "r²SCAN", "starting_structure": "a calculated one from the Materials Project"}, "values": {"lines_allowed_by_symmetry": 20, "strongest_line_cm-1": null, "strongest_line_percent_of_area": null, "strongest_line_efficiency_1e-9_per_cm_per_sr": null, "total_efficiency_1e-9_per_cm_per_sr": null, "lines": [{"frequency_cm-1": 58, "symmetry": "Eg", "area_percent_of_strongest": null, "kinetic_energy_and_motion": "Sr 73%, W 25%"}, {"frequency_cm-1": 59, "symmetry": "Eg", "area_percent_of_strongest": null, "kinetic_energy_and_motion": "Sr 60%, W 34%"}, {"frequency_cm-1": 99, "symmetry": "A1g", "area_percent_of_strongest": null, "kinetic_energy_and_motion": "Sr 94%"}, {"frequency_cm-1": 101, "symmetry": "Eg", "area_percent_of_strongest": null, "kinetic_energy_and_motion": "W 68%, O 25%; shifts W₂O₉ groups"}, {"frequency_cm-1": 123, "symmetry": "Eg", "area_percent_of_strongest": null, "kinetic_energy_and_motion": "Sr 98%"}, {"frequency_cm-1": 142, "symmetry": "Eg", "area_percent_of_strongest": null, "kinetic_energy_and_motion": "Sr 51%, W 30%, O 19%"}, {"frequency_cm-1": 182, "symmetry": "A1g", "area_percent_of_strongest": null, "kinetic_energy_and_motion": "O 97%; bends W₂O₉ groups"}, {"frequency_cm-1": 183, "symmetry": "Eg", "area_percent_of_strongest": null, "kinetic_energy_and_motion": "O 88%"}, {"frequency_cm-1": 214, "symmetry": "Eg", "area_percent_of_strongest": null, "kinetic_energy_and_motion": "O 97%; bends W₂O₉ groups"}, {"frequency_cm-1": 229, "symmetry": "A1g", "area_percent_of_strongest": null, "kinetic_energy_and_motion": "W 85%; bends W₂O₉ groups"}, {"frequency_cm-1": 297, "symmetry": "Eg", "area_percent_of_strongest": null, "kinetic_energy_and_motion": "O 96%; bends W₂O₉ groups"}, {"frequency_cm-1": 323, "symmetry": "Eg", "area_percent_of_strongest": null, "kinetic_energy_and_motion": "O 95%; bends W₂O₉ groups"}, {"frequency_cm-1": 384, "symmetry": "A1g", "area_percent_of_strongest": null, "kinetic_energy_and_motion": "O 94%; bends W₂O₉ groups"}, {"frequency_cm-1": 426, "symmetry": "Eg", "area_percent_of_strongest": null, "kinetic_energy_and_motion": "O 91%; bends W₂O₉ groups"}, {"frequency_cm-1": 505, "symmetry": "Eg", "area_percent_of_strongest": null, "kinetic_energy_and_motion": "O 99%; stretches W–O"}, {"frequency_cm-1": 517, "symmetry": "Eg", "area_percent_of_strongest": null, "kinetic_energy_and_motion": "O 99%; stretches W–O antisymmetrically"}, {"frequency_cm-1": 588, "symmetry": "A1g", "area_percent_of_strongest": null, "kinetic_energy_and_motion": "O 96%; stretches W–O symmetrically"}, {"frequency_cm-1": 748, "symmetry": "Eg", "area_percent_of_strongest": null, "kinetic_energy_and_motion": "O 90%; stretches W–O antisymmetrically"}, {"frequency_cm-1": 799, "symmetry": "Eg", "area_percent_of_strongest": null, "kinetic_energy_and_motion": "O 91%; stretches W–O antisymmetrically"}, {"frequency_cm-1": 875, "symmetry": "A1g", "area_percent_of_strongest": null, "kinetic_energy_and_motion": "O 98%; stretches W–O symmetrically"}], "optical_modes_by_where_symmetry_allows_them": {"Raman": "6A1g + 14Eg", "infrared": "7A2u + 13Eu", "neither Raman nor infrared": "6A1u + 8A2g"}, "mean_electronic_permittivity": 3.84}, "ground_state": {"method": "r²SCAN", "program": "dft", "energy_above_hull_meV_per_atom": 70, "magnetic_order": "none"}, "notes_on_the_results": {"notes": ["By the unsettled areas, the line of largest area, at 875 cm⁻¹ and of symmetry A1g, has an efficiency of 343 × 10⁻⁹ per cm and steradian, and 37% of the area of all the lines. Together, they have 930 × 10⁻⁹ per cm and steradian.", "No strongest line or area counts as a value, since the structure is unstable as calculated.", "In the vibration at 875 cm⁻¹, with the largest move of an atom taken as 0.1 Å, the first-order changes of length include +0.02 to +0.10 Å for W–O (1.81 to 2.07 Å long, and changing most at 1.81) and −0.09 to 0.00 Å for Sr–O (2.69 to 2.93 Å long, and changing most at 2.84).", "For the three strongest lines by the unsettled areas, the sites with at least 15% of the kinetic energy are: O2 (93%) in the A1g line at 875 cm⁻¹; O2 (93%) in the Eg line at 297 cm⁻¹; Sr (98%) in the Eg line at 123 cm⁻¹. An element's sites are numbered in the structure's order.", "An imaginary frequency means that in r²SCAN the crystal would distort along that vibration. Moving the atoms along the vibration at 106i cm⁻¹ would lower the space group to R-3.", "An imaginary mode, A2g at 106i cm⁻¹, isn't Raman-active, and so isn't among the lines.", "Its harmonic spectrum, by frozen waves, has a mode of 106i cm⁻¹ at Γ, so the crystal may distort at 0 K, and all of this is for the undistorted structure."]}, "run_times": {"this_property": ["r²SCAN DFPT Γ-point phonons, permittivity and Born charges with their ground state (28 atoms, 32 k-points, further k-points of its own for the field's response): 66 s on 16 vCPUs (AMD EPYC).", "r²SCAN DFPT Raman tensors and χ⁽²⁾ with their ground state (28 atoms, 3×3×3 k-mesh, further k-points of its own for the field's response): 66 s on 16 vCPUs (Intel Xeon).", "Together these used 35 vCPU-minutes."]}}